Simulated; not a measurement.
{"formula": "Cd5(BO3)3Cl", "space_group": "Cm", "property": "large polarons", "method": {"name": "r²SCAN, by Fröhlich's model and Feynman's solution of it, from the band masses, the Born charges and the vibrations at Γ", "program": "dft", "known_error": "In our tests on six simple semiconductors and halides, the electrons' coupling lay within 20% of the value that follows from measurements in five (listed by Devreese, arXiv:cond-mat/0004497) and was half of it in CuCl (whose measured phonon we took from memory), and holes, edges of d or f bands and compounds of Pb, Bi or Po weren't tested."}, "notes": ["Masses are in electron masses, at the polar phonons' energy from each band edge, and α is the Fröhlich coupling. The model leaves out short-range forces, which can trap a carrier whatever its α.", "Here k is in the reciprocal vectors of the cell that is given.", "The remaining notes are on the crystal's structure and ground state.", "The gap of an oxide of Zn, Cd, In or tetravalent Sn in r²SCAN is often half the real one."], "values": {"electron_frohlich_coupling": 2.5, "electron_polaron_binding_meV": 103, "electron_polaron_mass_m_e": 0.62, "hole_frohlich_coupling": 9.74, "hole_polaron_binding_meV": null, "hole_polaron_mass_m_e": null, "mean_longitudinal_polar_phonon_meV": 40}, "structure": {"cell": {"a": 8.208, "b": 16.065, "c": 3.487, "beta": 99.17}, "sites": [["Cd", "2a", 0, 0, 0], ["Cd", "4b", 0.0722, 0.3716, 0.2532], ["Cd", "4b", 0.1982, 0.1755, 0.6018], ["B", "2a", 0.332, 0, 0.6603], ["B", "4b", 0.3796, 0.3012, 0.0217], ["O", "2a", 0.1619, 0, 0.564], ["O", "4b", 0.0181, 0.1479, 0.0365], ["O", "4b", 0.2271, 0.3202, 0.8112], ["O", "4b", 0.3892, 0.2278, 0.2287], ["O", "4b", 0.4101, 0.076, 0.7047], ["Cl", "2a", 0.7615, 0, 0.3975]], "relaxed_in": "r²SCAN", "starting_structure": "a measured one from the Crystallography Open Database"}, "ground_state": {"method": "r²SCAN", "program": "dft", "energy_above_hull_meV_per_atom": 4, "magnetic_order": "none"}, "notes_on_the_results": {"notes": ["ε∞ is 3.58 and ε₀ is 13.9, and 1/ε∞ − 1/ε₀, as a mean over directions, is 0.205. The longitudinal polar modes that screen most lie between 10 and 160 meV. One mean stands for them only roughly.", "Electrons, at Γ: the conductivity mass is 0.37, and α uses ⟨√m⟩² = 0.37. Summed over the polar modes, α is 2.50, and with a mean phonon of 40 meV the length √(ħ/2mω) is 16.1 Å. The polaron is bound by 103 meV, and its mass is 0.62.", "Holes, at the zone-boundary point k = (0, 0, 0.5): the conductivity mass is 4.3, and α uses ⟨√m⟩² = 5.3. Summed over the polar modes, α is 9.74, and with a mean phonon of 39 meV the length √(ħ/2mω) is 4.3 Å. The polaron is bound by 498 meV, and its mass is 1500. With the band's anisotropy, the coupling adds to the polaron's mass, to first order, as α = 15.06 would in a round band. By direction and band, the masses run from about 1.4 to 51 or more, so one mass stands for them only roughly. The polaron's binding and mass count as no value, since so strongly coupled a carrier may well trap itself and hop, which a large polaron's model doesn't describe. Many carriers would lie further from the edge than the band was followed, so the conductivity mass and the polaron's mass are rough.", "Each band within 0.12 eV of an edge is calculated out to 0.4 Å⁻¹ from it, and interpolated smoothly between the calculated directions. The conductivity mass is from the carriers' mean squared speed in those bands, by Boltzmann's weights. Their kT is set to two fifths of the phonons' energy, so that a parabolic band's current would be carried at that energy.", "For the coupling and the range of masses, a band is taken as a parabola in each direction, which understates α and the polaron's mass where it flattens further out. Where it doesn't reach the phonons' energy, the parabola is fitted where it comes nearest to that, and is rough. In the coupling, a split-off band counts by its Boltzmann factor at 300 K, or is left out if it's over 0.04 eV away and flat in some direction. A polaron's mass is the conductivity mass times the factor that Feynman's whole solution gives for the ellipsoid that best fits its band."]}, "run_times": {"this_property": ["r²SCAN DFPT Γ-point phonons, permittivity and Born charges with their ground state (18 atoms, 81 k-points, further k-points of its own for the field's response): 64 s on 16 vCPUs (AMD EPYC).", "r²SCAN single point with band energies, 2 runs (18 atoms, 48 k-points, bands at 105 k-points): 11 s each on 16 vCPUs (AMD EPYC).", "Together these used 23 vCPU-minutes."]}}